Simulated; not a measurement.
{"formula": "KPu2O7", "space_group": "Cmmm", "property": "relaxed structure and formation energy", "method": {"name": "r²SCAN", "program": "dft", "known_error": "On compounds of Pa to Cm in our tests, with or without rVV10, it missed over 50 measured formation enthalpies by 0.07 to 0.08 eV per atom and 147 volumes by 2.2% on average."}, "notes": ["A learned potential took the relaxation's first steps, and DFT finished it. No distortion of lower symmetry was looked for, except any that an order of spins or orbitals brings, so the crystal may be unstable against one.", "The values with spin–orbit coupling rest on a further run, with no atom moved and the spins started along c. All the others leave it out. With Pa to Cm we haven't tested the coupling's effect on the formation energy against measurement, and it can differ much between functionals and between programs.", "The hull is built from a list of measured and predicted phases of these elements, in the same method. Most of those were relaxed by a learned potential and then loosely by DFT, which in a few left the potential's cell as it was.", "In our tests the cohesive energies of Th to Cm missed by up to 1 eV per atom.", "The density takes Pu's mass number as 244.", "The states at the Fermi level are averaged over about 0.1 eV.", "A label such as O1 counts that element's sites, in the structure's order.", "The formation energy is relative to bcc K, distorted δ-Pu (not its usual form, antiferromagnetic in r²SCAN, unlike the real metal) and O₂ molecules.", "Our list of phases has no other structure of this formula, so none was compared.", "A partly filled 5f shell has several states in r²SCAN, and a calculation can end in one that is up to 0.1 eV per atom above the lowest, with another gap and another ranking of the magnetic orders.", "The moments on plutonium are the spins alone, without the orbital moment, which opposes the spin and is usually as large or larger. The real moments on plutonium, and their order, may be quite different, or they may vanish.", "Plutonium has no stable isotope, so this crystal is radioactive.", "r²SCAN can give a metal moments that are too large, or that the real one lacks, and can choose the wrong order."], "caution": "Some of these results are doubtful; see the notes after them.", "values": {"formation_energy_eV_per_atom": -2.37, "energy_above_hull_meV_per_atom": 160, "cohesive_energy_eV_per_atom": 5.09, "band_gap_eV": 0.0, "states_at_fermi_level_per_eV_per_atom": 0.25, "unenhanced_sommerfeld_coefficient_mJ_per_K2_per_mol_of_atoms": 0.6, "density_g_per_cm3": 6.42, "volume_Å3_per_atom": 16.54, "magnetic_order": "ferromagnetic", "kind_of_order_is_decided_in_this_method": true, "net_moment_μB_per_formula_unit": 3.0, "formation_energy_with_spin_orbit_eV_per_atom": -2.464, "band_gap_with_spin_orbit_eV": 0.0, "states_at_fermi_level_with_spin_orbit_per_eV_per_atom": 0.26, "dimensions_of_bonding": 3, "is_polar": false, "nearest_neighbours_Å": {"Pu–O": 1.82, "K–O": 3.13}, "neighbours": {"K": "8 O at 3.13 Å [8 more O at 3.73 to 3.76 Å]", "Pu": "7 O (2 at 1.82, 3 at 2.07 to 2.08 and 2 at 2.71 Å, the nearest two 173° apart) [distorted PuO₇ pentagonal bipyramid]", "O1": "2 Pu at 2.08 Å (180° apart)", "O2": "2 Pu at 2.07 Å (178° apart)", "O3": "2 Pu at 1.82 and 2.71 Å (115° apart) and 2 K at 3.13 Å"}, "shortest_distances_of_other_pairs_Å": {"Pu–Pu": 3.85}, "lowest_mixture_of_other_formulas": [{"formula": "K2Pu2O7", "space_group": "P-1", "share_of_atoms": 0.55, "formation_energy_eV_per_atom": -2.639, "structure_is_by_analogy": true}, {"formula": "PuO2", "space_group": "Fm-3m", "share_of_atoms": 0.3, "formation_energy_eV_per_atom": -3.581, "structure_is_from": "the Materials Project"}, {"formula": "O2", "space_group": "C2/m", "share_of_atoms": 0.15, "formation_energy_eV_per_atom": -0.028, "structure_is_from": "the Materials Project"}], "energy_above_that_mixture_meV_per_atom": 160}, "structure": {"cell": {"a": 6.197, "b": 12.889, "c": 4.142}, "sites": [["K", "2a", 0, 0, 0], ["Pu", "4j", 0, 0.3387, 0.5], ["O", "2c", 0.5, 0, 0.5], ["O", "4i", 0, 0.3353, 0], ["O", "8q", 0.2063, 0.153, 0.5]], "relaxed_in": "r²SCAN", "before_relaxation": {"source": "a calculated one from the Alexandria database", "space_group": "Cmmm", "cell": {"a": 6.319, "b": 12.9, "c": 4.16}, "sites": [["K", "2a", 0, 0, 0], ["Pu", "4j", 0, 0.3388, 0.5], ["O", "2c", 0.5, 0, 0.5], ["O", "4i", 0, 0.337, 0], ["O", "8q", 0.2063, 0.1524, 0.5]]}}, "notes_on_the_results": {"notes": ["Through its 7 O, Pu shares edges with 2 Pu, and corners with 3 Pu. That count leaves out K.", "The strongest bonds, judged by their lengths, form a three-dimensional network, which would be layers without the Pu–O bonds of 2.71 Å or more.", "The gap depends on the magnetic order: on the k-points of the final runs in r²SCAN, an order with opposed spins at +7.1 meV per Pu has a gap of about 0.3 eV, where the given order has none.", "It has no gap, as the valence and conduction bands overlap, by at least 0.62 eV. r²SCAN puts the filled 5f levels of plutonium too high and the empty ones too low, which can close a gap, and then makes its magnetic order unreliable. Such salts are usually insulators, so the real crystal may well have a gap.", "With spin–orbit coupling it has no gap, as the valence and conduction bands, of both spins together, overlap by at least 0.52 eV. Without it there is none, as they overlap by at least 0.62 eV. The two overlaps come from different k-points, so a change in them needn't all be the coupling's."]}, "run_times": {"relaxation_and_ground_state": ["The learned potential PET-OMat, first guess at the structure, which DFT may not use (10 atoms): 6 s on 4 vCPUs (AMD EPYC).", "r²SCAN single point, 11 runs: from 15 s (10 atoms, 120 k-points, light settings) to 95 s (20 atoms, 64 k-points, spin-polarised, light settings) on 4 vCPUs (Intel Xeon), summing to 8.2 min.", "r²SCAN single point, 23 runs (spin-polarised): from 10 s (20 atoms, 72 k-points, light settings) to 4.9 min (20 atoms, 96 k-points, light settings) on 16 vCPUs, summing to 23 min.", "r²SCAN relaxation, 5 runs (spin-polarised): from 57 s (20 atoms, 72 k-points, 4 steps) to 2.1 min (10 atoms, 600 k-points, 6 steps) on 16 vCPUs, summing to 7.1 min.", "r²SCAN single point with band energies, 4 runs (10 atoms, 600 k-points, spin-polarised): from 72 s (bands at 15 k-points) to 2.2 min (bands at 238 k-points) on 16 vCPUs (Intel Xeon), summing to 6.4 min.", "r²SCAN single point with density of states (10 atoms, 175 k-points, 1,400-point k-mesh for the density of states, spin-polarised): 31 s on 16 vCPUs (Intel Xeon).", "r²SCAN+SOC single point with density of states (10 atoms, 175 k-points, 1,400-point k-mesh for the density of states): 4.2 min on 16 vCPUs (Intel Xeon).", "r²SCAN+SOC single point with band energies (10 atoms, 175 k-points, bands at 16 k-points): 2.5 min on 16 vCPUs (Intel Xeon).", "Together these used 12 vCPU-hours."]}}